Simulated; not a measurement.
{"formula": "RbWF6", "space_group": "P-1", "property": "magnetic ground state among collinear orders", "method": {"name": "r²SCAN+U (U = 3 eV on W)", "program": "dft", "known_error": "On oxides and halides with a U in our tests, it told rightly whether a magnet has a net moment or is an antiferromagnet in 158 of 184, missed measured ordered moments by 0.3 μB on average, and gave an order to 10 of 11 that really have none. Its competing phases and elements may have used any of our builds. Put on one zero, their energies agreed within 0.13 meV per atom in nine of ten, but about one magnetic run in fifty ended in another state."}, "notes": ["The moments are spins alone, and a site's is that within a sphere whose radius is about 0.4 of its atom's shortest bond. That holds only a third to three quarters of a 4d or 5d ion's spin.", "The values with spin–orbit coupling rest on a further run, with no atom moved and the spins started along c. All the others leave it out.", "The gap in r²SCAN+U may be too narrow, but a U on Mo or W can also open a gap in a crystal that is really a metal.", "The magnetic orders were compared without spin–orbit coupling, which is strong on W, and can change which is lowest.", "A U can give moments to a compound with one d electron that really has none, as it does the metal SrVO₃, and VO₂, whose ions really pair.", "With a U, an order of the d orbitals can distort a crystal far more than it really does."], "caution": "Some of these results are doubtful; see the notes after them.", "structure": {"cell": {"a": 4.941, "b": 5.145, "c": 5.175, "alpha": 96.52, "beta": 96.18, "gamma": 97.03}, "sites": [["Rb", "1a", 0, 0, 0], ["W", "1h", 0.5, 0.5, 0.5], ["F", "2i", 0.1877, 0.5821, 0.2939], ["F", "2i", 0.3023, 0.1866, 0.5811], ["F", "2i", 0.4348, 0.7099, 0.8113]], "relaxed_in": "r²SCAN+U (U = 3 eV on W)", "starting_structure": "a calculated one, made by putting other elements into a structure from the Materials Project or the Crystallography Open Database and relaxing it with the learned potential PET-OMat"}, "values": {"magnetic_order": "ferromagnetic", "kind_of_order_is_decided_in_this_method": false, "net_moment_μB_per_formula_unit": 1.0, "magnetisation_T": 0.091, "site_moments_μB": {"W": 0.44}, "with_spin_orbit": {"sizes_of_spin_moments_μB": {"W": 0.43}, "net_spin_moment_μB_per_formula_unit": 0.96}, "without_it_on_the_same_k_points": {"sizes_of_spin_moments_μB": {"W": 0.44}, "net_spin_moment_μB_per_formula_unit": 1.0}, "list_of_orders": [{"order": "spins opposed in all of the W–W pairs at 4.94 Å, none at 5.15 Å and all at 5.17 Å", "energy_meV_per_magnetic_atom": -0.1}, {"order": "spins opposed in all of the W–W pairs at 4.94 Å, all at 5.15 Å and all at 5.17 Å", "energy_meV_per_magnetic_atom": -0.1}, {"order": "spins opposed in none of the W–W pairs at 4.94 Å, none at 5.15 Å and all at 5.17 Å", "energy_meV_per_magnetic_atom": -0.1}, {"order": "spins opposed in none of the W–W pairs at 4.94 Å, all at 5.15 Å and all at 5.17 Å", "energy_meV_per_magnetic_atom": 0.0}, {"order": "parallel spins", "energy_meV_per_magnetic_atom": 0}]}, "ground_state": {"method": "r²SCAN+U", "program": "dft", "energy_above_hull_meV_per_atom": 0}, "notes_on_the_results": {"notes": ["By their coarse meshes of k-points, the list's energies can be several meV off.", "The lowest orders that were compared lie within 1 meV per magnetic atom of each other, so in this method the crystal would order only below about 10 K, if at all, unless other pairs of spins couple more strongly.", "The crystal's relaxation began in space group R-3 with 8 atoms in the primitive cell, and didn't keep that symmetry.", "The magnetic order is undecided, since the lowest states are too close to rank with confidence. One of them has opposed spins and no net moment, and the values are for another.", "No state is clearly lower than this one, of those found from nine collinear starts. The list's distances and energies, per W, are from rougher runs with fewer k-points, on the structure relaxed from parallel spins. With the full k-points, and relaxed only where that promised a gain, the best other state lies 0.1 meV per W lower. That is so slight that parallel spins are shown by convention. The gap depends on the order: in r²SCAN+U and on the same k-points, another state, with opposed spins and no net moment, has a gap that is 0.09 eV wider. The list leaves out further states, from 0.0 up.", "The electrons with a U may settle in several states, and this is the lowest that a search found in this cell. The orbitals with a U have less symmetry than the starting structure, and the atoms were free to follow. A run that starts from free atoms' orbitals, with high parallel spins, ends instead in another insulating state. That lies 4 meV per atom above the lowest state that a search of the orbitals finds, with both on a starting guess that a learned potential had relaxed and DFT hadn't."]}}